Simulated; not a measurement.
{"formula": "Sc4Ni7Ge6", "space_group": "Im-3m", "property": "optical response and colour of a metal", "method": {"name": "r²SCAN", "program": "dft", "known_error": "In our tests on 21 metals, its reflectance near 633 nm missed the measured one by 4 percentage points in the median, but by 19 to 28 in copper, TiN and AuAl₂, and in an earlier test by 38 in VN."}, "notes": ["The spectrum is that of independent particles, without local fields or spin–orbit coupling. The free electrons' damping isn't calculated, but taken as 0.1 eV. The transitions between bands are smeared by 0.1 eV, and their lifetimes, which would smooth peaks and dips, are left out.", "A reflectance is a flat surface's at normal incidence, and the colour is that of its mirror reflection in daylight. They and ε are means over polarisations. The film is free-standing and has that mean ε, and the sunlight is AM1.5G. The sphere is far smaller than the wavelength, and a value for a range is a mean over photon energy. The dip is the lowest clear local minimum from 390 to 750 nm, and its place is only rough.", "The lowest plasmon is taken as the first energy at which ε₁ rises through zero with an ε₂ under 2, or under 5 if that zero is sharp. The strongest peak of energy loss can lie far higher. Over 8 eV ε₁ often grazes zero, so the plasmon can be many eV wide, and another zero could have counted. Its energy hasn't been tested against measurement."], "structure": {"cell": {"a": 7.867}, "sites": [["Sc", "8c", 0.25, 0.25, 0.25], ["Ni", "2a", 0, 0, 0], ["Ni", "12d", 0.25, 0, 0.5], ["Ge", "12e", 0.3196, 0, 0]], "relaxed_in": "r²SCAN", "starting_structure": "a guess, made by putting other elements into another crystal's structure, and relaxing or resizing it with learned potentials"}, "values": {"unscreened_plasma_energy_of_free_electrons_eV": 2.34, "lowest_plasmon_eV": 17.18, "interband_onset_eV": null, "reflectance_percent": {"450 nm": 46, "550 nm": 50, "633 nm": 54, "650 nm": 57}, "permittivity_at_633_nm": {"ε1": -2.7, "ε2": 17}, "dip_in_reflectance": {"wavelength_nm": 410, "reflectance_percent": 41}, "interband_ε2": {"0.5 eV": 66, "0.75 eV": 53, "1 eV": 33, "1.25 eV": 32, "1.5 eV": 29, "2 eV": 16, "3 eV": 12, "5 eV": 11}, "plasmonic_quality_−ε1/ε2_at_633_nm": 0.16, "colour_CIELAB": {"L*": 76, "a*": -1, "b*": 4, "C*": 5}, "sunlight_absorbed_by_an_opaque_piece_percent": 43, "daylight_through_a_10_nm_film_percent": 27, "absorption_of_a_small_sphere_in_water_um2_per_um3": {"400 to 700 nm": 17, "700 to 1350 nm": 4.9}, "mean_interband_ε2_from_800_to_2500_nm": 41}, "ground_state": {"method": "r²SCAN", "program": "dft", "energy_above_hull_meV_per_atom": 26, "magnetic_order": "none"}, "notes_on_the_results": {"notes": ["The mean ε₁ first rises through zero at 1.07 eV, but with an ε₂ of 32 that is too damped to count as a plasmon. The lowest zero that is sharp, or has little loss, is the plasmon at 17.18 eV.", "The mean ε₂ of the transitions between bands is already over 1 at 0.3 eV, the lowest energy that is looked at, so no onset is given. A clear window, in which it stays under 1 just above the plasmon, is looked for only where the plasmon lies under 5 eV.", "The absorption of a small sphere of it in water has no strong, clear peak between 0.5 and 5 eV, but rises to 50 μm² per μm³ by 5 eV. The sphere's plasmon needs ε₁ near −3.5 and a small ε₂."]}, "run_times": {"this_property": ["r²SCAN single point with independent-particle optics (17 atoms, 7×7×7 k-mesh, 258 bands, k·p interpolation between the k-points): 97 s on 4 vCPUs (AMD EPYC)."]}}